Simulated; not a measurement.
{"material": "amorphous Al₆₅Ti₁₉Hf₁₆ oxide", "nominal_atomic_percent": {"Al": 24.3, "Hf": 5.98, "O": 62.62, "Ti": 7.1}, "how_its_cells_were_made": "The learned potential PET-MAD-S 1.6 cooled 6 melts of about 99 atoms (starting temperature 2700 to 3400 K) at 60 to 74 K/ps, with its pressure corrected to DFT's, to 45% of their starting temperature, and then to 300 K in a few ps. VASP, in r²SCAN+rVV10 without spin, then relaxed each glass's atoms and volume at 0 K. Springs kept the hot anions from pairing. So fast a quench leaves more disorder than a real glass has, and the composition may really crystallise or unmix.", "cell": "Number 2 of 6. One cell's values scatter about the glass's.", "atoms_in_the_cell": {"Al": 24, "Hf": 6, "O": 62, "Ti": 7}, "structure": {"method": "A learned potential's quench, last relaxed in r²SCAN+rVV10 by our DFT code.", "cubic_cell_side_angstrom": 10.178, "positions_angstrom": {"Al": [[3.93, 0.18, 6.01], [8.81, 9.86, 8.57], [5.69, 6.05, 7.17], [2.17, 8.78, 4.72], [7.62, 7.01, 2.05], [5.71, 5.68, 4.04], [6.14, 9.49, 0.5], [6.02, 3.16, 5.17], [2.64, 9.27, 0.07], [1.07, 4.03, 8.04], [3.94, 2.84, 7.11], [9.12, 3.1, 5.77], [8.7, 4.46, 0.8], [7.52, 6.91, 9.29], [7.61, 1.53, 0.19], [6.72, 7.94, 5.11], [3.33, 5.37, 8.82], [1.14, 1.19, 7.06], [9.6, 9.65, 1.86], [4.03, 9.98, 2.69], [7.03, 4.01, 7.95], [1.41, 8.24, 7.24], [4.78, 8.31, 8.22], [7.68, 3.42, 3.02]], "Hf": [[9.37, 9.56, 5.5], [0.45, 6.45, 3.28], [6.44, 1.09, 7.5], [0.36, 7.3, 9.74], [4.18, 2.17, 0.21], [3.39, 3.33, 3.05]], "O": [[9.92, 4.22, 6.91], [4.09, 6.63, 7.86], [4.8, 6.11, 2.56], [9.35, 0.98, 9.7], [6.98, 4.46, 4.3], [6.36, 7.5, 8.07], [9.27, 7.74, 2.39], [5.15, 9.65, 7.09], [2.25, 7.36, 3.67], [1.35, 6.64, 1.26], [3.72, 1.45, 2.31], [0.34, 1.16, 1.93], [6.57, 5.23, 9.37], [5.67, 9.5, 2.32], [6.87, 7.11, 3.59], [6.74, 9.66, 4.79], [5.85, 1.23, 0.66], [3.13, 8.76, 1.73], [4.57, 4.1, 4.46], [9.67, 5.59, 4.77], [2.79, 8.89, 6.41], [7.45, 2.81, 6.36], [8.93, 0.02, 3.61], [9.93, 4.88, 2.13], [2.77, 1.44, 6.56], [2.47, 0.84, 10.06], [1.56, 5.26, 9.33], [8.85, 8.18, 9.03], [2.77, 4.15, 7.47], [5.53, 6.7, 5.54], [7.31, 2.55, 8.86], [6.82, 7.7, 0.62], [4.99, 3.63, 1.68], [4.32, 4.11, 9.61], [2.31, 5.05, 2.68], [1.79, 2.68, 4.03], [7.69, 5.52, 7.17], [8.97, 5.93, 9.97], [8.3, 7.8, 5.89], [8.18, 0.16, 6.98], [9.14, 2.92, 3.99], [4.66, 1.86, 8.44], [10.15, 3.53, 0.09], [4.51, 9.11, 9.77], [1.04, 2.3, 8.4], [0.62, 9.08, 0.63], [2.08, 8.19, 8.93], [7.07, 10.15, 9.18], [3.72, 9.72, 4.36], [10.08, 1.59, 5.84], [0.39, 9.76, 7.45], [2.29, 3.11, 1.0], [7.91, 10.17, 1.42], [0.42, 6.79, 7.64], [7.32, 5.25, 1.75], [6.61, 2.05, 3.66], [5.08, 1.81, 5.93], [3.8, 6.25, 0.32], [0.58, 7.98, 5.47], [5.45, 4.2, 7.01], [8.0, 2.89, 1.35], [1.06, 10.13, 4.39]], "Ti": [[0.42, 1.63, 3.76], [1.28, 4.64, 1.01], [5.36, 5.13, 0.73], [7.02, 0.32, 3.21], [9.3, 6.22, 6.4], [0.77, 1.76, 0.12], [3.2, 6.84, 2.03]]}}, "density": {"method": "The volume that VASP's r²SCAN+rVV10 gave after the learned potential's quench.", "known_error": "It was 4% from the measured density (root mean square) in 45 oxide glasses and dense films.", "g_per_cm3": 4.8}, "thermal_conductivity": {"method": "Calculated by the harmonic theory of Allen and Feldman, in r²SCAN+rVV10 without spin, by our plane-wave PAW DFT code. That relaxed the cell's atoms again at its volume, to 0.003 eV/Å, and found its force constants by perturbation theory, at 500 eV and Γ. They were interpolated to 4×4×4 wavevectors, with the long-ranged forces of the Born charges. A mode's diffusivity sums its couplings to the others by the heat flux, and we gave that sum's delta function a Gaussian's standard deviation of 1.4 meV, which is four spacings of the lower half of the modes. The modes have Bose–Einstein statistics, and the structure is frozen at every temperature. Anharmonicity, the long free paths of sound waves, any electrons' heat and a film's interfaces are left out.", "known_error": "It usually reads low, and it failed its check on films. For about 55 bulk oxide glasses at room temperature, it gave a median 0.8 of the measured value, and 0.65 to 1.1 for eight in ten. About a quarter of those were measured as diffusivities, which we multiplied by our own heat capacities. For 19 oxide and nitride films the median was 0.8 too, but that range was 0.5 to 1.6, and it predicted the changes between one laboratory's films no better than assuming none. In–Zn and In–Ga–Zn oxides read 0.45 to 0.75, and no oxide of Hf or Zr could be checked. Other temperatures are nearly unchecked, and the cold values can be much lower still, as Si₃N₄'s was at 100 K.", "at_300_k_w_per_m_k": 1.22, "along_x_y_and_z_at_300_k_w_per_m_k": [1.16, 1.28, 1.22], "by_temperature_w_per_m_k": {"100 K": 0.437, "150 K": 0.71, "200 K": 0.93, "250 K": 1.1, "300 K": 1.22, "400 K": 1.38, "500 K": 1.47, "600 K": 1.53}}, "dielectric_response": {"method": "Perturbation theory in r²SCAN+rVV10 by our DFT code, on a shifted 2×2×2 mesh, with the ions' part from the harmonic modes at Γ. One soft mode can dominate that part in a cell.", "known_error": "These weren't themselves checked against measurements. In 356 oxide cells both constants were a median 2% above those of a method in VASP, whose static constant erred by about 25% against measured oxides. That one was 1.6 to 1.8 times too high for five of nine films with much La or Zr, and only 0.4 to 0.6 of the four highest measured constants, those of Nb₂O₅, SrTa₂O₆, LaLuO₃ and a bismuth borate.", "electronic_dielectric_constant": 3.73, "static_dielectric_constant": 15.5, "mean_born_charges_e": {"Al": 3.01, "Hf": 4.79, "O": -2.13, "Ti": 4.39}}, "run_times": ["r²SCAN+rVV10 relaxation, perturbation theory with a field and Allen–Feldman sums in our DFT code (99 atoms): 283 s on 16 vCPUs (AMD EPYC)."]}